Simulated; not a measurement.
{"formula": "Mg3HgS4", "space_group": "P-43m", "property": "point defect", "of": {"defect": "Li on Mg's site"}, "method": {"name": "r²SCAN supercell at one k-point, searched from several starting structures in PBEsol, corrected for its size, and set against HSE06's band edges", "program": "VASP 6.6.1, with our DFT code for the band edges and the permittivity, and pydefect 0.10.1 for the correction", "known_error": "Twenty-four acceptors' levels were 0.26 eV from measured ones on average, and mostly too deep; formation energies were 0.5 eV off for Schottky and Frenkel pairs, nearly all in halides, and a like calculation of neutral oxygen vacancies was 0.8 eV off."}, "notes": ["Charges from +1 to −1 were calculated, in a supercell of 48 atoms whose images lie 9.9 Å apart. There, at one mean-value k-point, away from Γ, VASP relaxed nine defect structures with PBEsol, and then, with r²SCAN, the best at each charge that the defect held. A relaxation stops, often at its first step in the second functional, once it is predicted to gain under 4 meV more in the first or 8 meV in the second, and that gain is counted. One that runs out of steps may have up to 50 meV left. The size correction (after Kumagai and Oba) uses a static permittivity of 8.5.", "This Li has no valence electron left to give once the defect's charge is −1, so at +1 the further holes are on the host's atoms. Only the nearest neighbours are listed, so longer bonds may be left out. HSE06 often makes so wide a gap too narrow, by a few tenths of an eV or, in the widest, by over 2 eV, so levels may lie further from one edge or both than is given, and one just inside the true gap may be missed. The edges' error also passes into the formation energies of charged states, and of those with a shallow or localised carrier.", "The remaining notes are on the crystal's structure and ground state.", "The gap in r²SCAN is typically 20 to 30% too narrow, by our tests."], "caution": "Some of these results are doubtful; see the notes after them.", "values": {"host_band_gap_eV": 2.98, "stable_charges": [1, -1], "further_charges_may_be_stable": true, "transition_levels": [{"charges": "+1/-1", "above_valence_band_eV": 0.88, "below_conduction_band_eV": 2.1}], "formation_energy_with_fermi_level_at_valence_band_top_eV": {"+1": 0.21, "-1": 1.98}, "formation_energy_with_fermi_level_in_mid_gap_eV": 0.49, "growth_for_these_energies": {"favours_the_defect": "most", "chemical_potentials_from_elements_at_0_K_eV": {"Li": -2.27, "Mg": -3.35}, "in_equilibrium_with": ["the phases into which the crystal would decompose, in its place", "elemental S", "solid MgS from the Materials Project", "solid Li₂S from the Materials Project"]}}, "structure": {"cell": {"a": 5.724}, "sites": [["Mg", "3c", 0, 0.5, 0.5], ["Hg", "1a", 0, 0, 0], ["S", "4e", 0.2587, 0.2587, 0.2587]], "relaxed_in": "r²SCAN", "starting_structure": "a calculated one, made by putting other elements into a structure from the Materials Project or the Crystallography Open Database and relaxing it with the learned potential PET-OMat"}, "ground_state": {"method": "r²SCAN", "program": "our DFT code", "energy_above_hull_meV_per_atom": 34, "magnetic_order": "none"}, "notes_on_the_results": {"notes": ["Aligned by the mean electrostatic potential, HSE06's valence-band top lies 0.41 eV below r²SCAN's, and its conduction-band bottom 0.17 eV above r²SCAN's, whose gap is 2.40 eV with the supercell's settings. These values leave out spin–orbit coupling, which narrows the ground state's gap by 0.02 eV. Unless it is said below, a deep level stays put while those edges move, so its depth changes by that edge's shift.", "The level (+1/−1) takes more than one electron at once, but there the charge 0 lies 0.04 eV higher with its hole self-trapped (and its self-interaction taken out), so near that a negative U isn't shown.", "At a charge of −1, it has 4 S at 2.43 Å, where Mg had 4 S at 2.45 Å. At a charge of +1, it has 4 S at 2.31 to 2.44 Å, where Mg had 4 S at 2.45 Å, and lies 0.4 Å off the site, and 2 S atoms have moved 0.9 Å off their sites, and two S have formed a bond of 2.12 Å.", "These energies put the crystal 34 meV per atom above its competing phases of other formulas, so it is taken as level with them, which narrows the chemical potentials' range or fixes them.", "The following capture's numbers are only for information, and aren't settled, since one of its two states is never stable. At a charge of 0 the defect can capture an electron from the conduction-band bottom, which frees 2.14 eV. The atoms then move, by 6.3 amu^½ Å in mass-weighted distance, and give 0.79 eV to phonons, so the emission peaks at 1.35 eV. Of that relaxation, 0.19 eV is the correction for the cell's size, mostly for the ions' polarisation beyond it. The motion and its forces are only those within the cell. By the forces that set off that motion, the phonons' mean energy is 27 meV, and so the Huang–Rhys factor is 29. That makes the band 0.35 eV wide at half its height in the cold, and 0.50 eV at 300 K. The two states' parabolas cross 0.58 eV up, which is the classical barrier to capture without light. Any error in HSE06's gap passes into these energies. This capture is at the level (0/−1), 0.84 eV above the valence-band top and 2.14 eV below the conduction-band bottom. That isn't among the levels above, since the state at a charge of 0 misses being stable by 0.04 eV where it comes nearest. In that state the hole traps itself. 72% of its orbital is on one S, with 7% on another S nearby. The first S's bond to Li, of 2.42 Å, lengthens by 0.55 Å, its 2 bonds to Mg, of 2.42 Å, lengthen by 0.07 Å, and its bond to Hg, of 2.51 Å, lengthens by 0.22 Å. The S moves 0.36 Å relative to those neighbours.", "With the Fermi level at the valence-band top, the formation energy is 1.14 eV at a charge of 0. By these runs that charge is never stable.", "With the Fermi level less than 1.00 eV below the conduction-band bottom its energy is below zero, so it would form until it had pushed the Fermi level back.", "Another form of this crystal is 4 meV per atom lower, so this one may be unstable to a distortion that this supercell can't hold."]}, "run_times": {"this_property": ["Our DFT code, r²SCAN single point (8 atoms, 54 k-points): 3 s on 4 vCPUs (AMD EPYC 9R45).", "Our DFT code, HSE06 single point with band energies (8 atoms, 54 k-points, bands at 2 k-points): 20 s on 16 vCPUs (AMD EPYC).", "Our DFT code, r²SCAN single point with band energies (8 atoms, 5×5×5 k-mesh, bands at 4 k-points): 5 s on 4 vCPUs (Intel Xeon 6975P-C).", "Our DFT code, r²SCAN DFPT Γ-point phonons, permittivity and Born charges with their ground state (8 atoms, 5×5×5 k-mesh, further k-points of its own for the field's response): 23 s on 16 vCPUs (AMD EPYC).", "pydefect, finite-size charge corrections, 12 runs: 2 to 3 s each on 4 vCPUs (Intel Xeon), summing to 29 s.", "Its runs, timed or not, include those on the perfect crystal, and any on an element, but not those behind its hull of competing phases."]}}